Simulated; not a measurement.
{"material": "amorphous SiO₂/largely crystalline HfO₂ with an oxide layer of 50% Ga and 50% Lu", "family": "dipole layers between amorphous silica and largely crystalline hafnia", "design": {"dopant": "Ga", "codopant": "Lu", "share": 50}, "added_cations_1e14_per_cm2": {"Ga": 3.63, "Lu": 3.63}, "method": "Learned potentials made this structure. NEP89 quenched the two films, and PET-MAD relaxed them, and then, with every mass set to 25 u, melted the middle of the stack at 5000 K, held it at 3200 K for 4.5 ps, cooled it to 1400 K in 9 ps and then to 100 K, and relaxed it. r²SCAN at 500 eV (PAW, Γ point, dipole correction) then relaxed it for up to 12 steps, towards 0.12 eV/Å. Atoms tagged 0 stayed where the potentials put them, and those tagged 2 moved as one body. The undoped stacks' and crystalline oxides' values were calculated beforehand in the DFT code, with the same PAW files. A threshold shift is the vacuum step of a blank, which is the same stack with a layer of HfO₂, less this stack's.", "check_against_measurements": "This method missed its check: for six elements, differences between mean shifts were 0.32 V off, where 0.25 was allowed and predicting no change gives 0.44. That supports a large change's direction, and not its size. The other quantities are unchecked. No measured shift was compared for Ga. No measured shift was compared for Lu.", "limits": "There is no silicon channel, gate metal or fixed charge, and the layer was put at the interface by hand. The potentials have no explicit long-range electrostatics. PET-MAD's energies favour large dipoles more than r²SCAN's do, so it probably exaggerates differences between layers. The slab's free faces can set its gap. The melt's height is fixed by an assumed volume for each oxide, which the added thickness mostly repeats.", "note": "This is one small glass. Its step scatters from glass to glass by 0.6 to 1.2 V, depending on the layer, so only the mean of many is a prediction. A state's shares are as the DFT code divides it among the atoms, and another division would give other shares.", "zero_of_the_shifts": "The blank only adds HfO₂ to HfO₂, which should shift nothing, yet its vacuum step lies 0.26 ± 0.05 V from that of the stack with no layer, for an unknown cause. So the zero of these shifts is unsure by about that much, and those from the blank were mostly more negative than the measured ones.", "threshold_shift_of_all_cells_V": {"mean": 0.022, "standard_error": 0.071, "cells": 127, "mean_from_the_stack_with_no_layer": 0.288}, "r2SCAN": {"vacuum_step_hafnia_less_silica_eV": -0.996, "slab_gap_eV": 3.832, "highest_filled_state_shares": {"O": 0.94, "Si": 0.0, "Hf": 0.05, "Lu": 0.0, "Ga": 0.0}, "lowest_empty_state_shares": {"O": 0.51, "Si": 0.02, "Hf": 0.31, "Lu": 0.03, "Ga": 0.13}, "threshold_shift_V": -0.781, "largest_force_left_eV_per_angstrom": 0.103, "dopants": {"Ga": {"effective_coordination_number": 4.17, "oxygen_bond_angstrom": 1.874, "share_of_its_oxygens_on_Si": 0.4, "share_of_its_oxygens_on_Hf": 0.6}, "Lu": {"effective_coordination_number": 5.31, "oxygen_bond_angstrom": 2.209, "share_of_its_oxygens_on_Si": 0.5, "share_of_its_oxygens_on_Hf": 0.61}}, "Si_O_Si_bridges": 40, "oxygens_on_one_Si": 16, "O_O_bonds": 0}, "structure_from_the_learned_potentials": {"cell_angstrom": [10.5, 10.5, 29.0], "elements": "O O Si O Si Si Si O O O O Si O O O O O O O Si O Si O Si O Si Si O O Si O Si O O O O O Si O O Si O Si Si O O Si O O O O Si Si O O O Si O Si O O O O O O O O Si O Si Si O O O O O Hf O O Hf Hf Hf O O Hf O O O O O Hf O O Hf Hf Hf Hf O O O O O Hf O Hf O O O Hf O O O O O O O Hf Hf Hf Hf Hf O Hf Hf O O O O O O Hf O O Hf O O O Hf O O Hf O O O O Lu Ga O O O O Ga Lu Lu Lu O Ga O O O O O Ga O", "tags": "10101110010010010110101010010010010000111011101000000100111001110110001011212111111121122221121212111121122121122222111111212111111121111221111111111111111111111111", "positions_angstrom": [[3.552, 1.262, 9.866], [4.858, 1.587, 7.529], [4.981, 6.827, 9.401], [4.294, 5.002, 6.607], [0.515, 3.959, 10.709], [3.436, 0.4, 11.216], [3.06, 5.199, 11.333], [9.667, 4.363, 6.012], [8.791, 8.791, 8.155], [0.245, 5.593, 13.543], [9.619, 6.216, 7.675], [8.195, 3.984, 6.632], [4.203, 5.944, 10.482], [8.882, 0.385, 5.06], [7.023, 5.058, 6.276], [10.468, 2.907, 9.557], [2.601, 3.229, 5.796], [1.917, 0.342, 11.75], [7.862, 2.817, 10.762], [2.325, 1.642, 5.897], [8.297, 5.758, 14.783], [7.65, 1.052, 5.906], [4.162, 5.483, 16.035], [9.894, 7.629, 8.411], [6.144, 8.788, 12.817], [5.708, 5.776, 6.864], [1.197, 8.036, 6.136], [1.718, 4.999, 10.42], [0.794, 8.129, 7.733], [0.125, 5.529, 6.581], [4.353, 9.577, 11.085], [8.999, 10.402, 8.161], [2.305, 1.253, 7.5], [5.726, 3.812, 15.164], [0.942, 1.291, 5.154], [7.701, 0.554, 7.458], [5.988, 5.991, 8.452], [3.509, 1.893, 8.406], [6.991, 10.245, 10.933], [5.985, 7.842, 10.189], [4.131, 3.913, 15.626], [0.524, 9.231, 5.283], [5.893, 9.045, 11.232], [1.428, 6.71, 13.445], [9.556, 4.746, 10.683], [8.339, 3.732, 8.229], [9.595, 4.846, 14.413], [3.242, 3.494, 8.416], [4.696, 9.592, 6.972], [5.389, 7.23, 6.202], [7.774, 2.646, 5.853], [4.857, 0.524, 6.271], [4.173, 8.086, 6.88], [0.858, 3.122, 12.055], [3.883, 7.493, 8.374], [3.593, 0.827, 5.288], [8.911, 3.522, 9.731], [1.916, 7.27, 14.866], [9.786, 7.668, 11.524], [1.544, 5.079, 7.241], [6.196, 0.616, 5.373], [9.458, 9.278, 11.497], [4.108, 1.23, 12.47], [10.135, 7.36, 9.986], [0.556, 6.672, 5.515], [9.153, 0.506, 9.628], [1.568, 1.042, 14.42], [10.387, 0.167, 5.64], [2.803, 8.039, 6.019], [2.924, 4.26, 7.011], [8.583, 0.07, 11.052], [10.269, 0.291, 7.251], [5.053, 2.755, 20.698], [8.552, 1.227, 21.14], [6.077, 4.523, 22.116], [9.534, 7.774, 16.772], [1.802, 6.269, 23.093], [8.142, 3.888, 16.744], [1.038, 4.511, 19.879], [1.369, 6.409, 19.495], [5.103, 2.753, 18.592], [8.911, 9.7, 16.342], [2.792, 8.049, 19.452], [8.488, 7.928, 21.129], [9.487, 1.02, 22.87], [7.211, 2.63, 19.423], [7.838, 9.87, 19.708], [6.075, 1.022, 22.123], [8.273, 2.77, 23.217], [3.132, 8.021, 23.054], [6.965, 6.275, 21.498], [3.52, 3.788, 11.911], [4.212, 8.34, 16.875], [1.802, 9.766, 23.096], [4.018, 8.027, 21.148], [6.965, 2.772, 21.498], [1.77, 2.823, 19.294], [8.271, 6.265, 23.213], [1.756, 6.427, 17.468], [9.092, 1.328, 16.45], [7.443, 6.415, 19.424], [4.358, 0.311, 15.441], [9.489, 4.521, 22.858], [5.995, 1.155, 17.481], [2.576, 1.18, 16.182], [3.128, 1.019, 23.044], [0.05, 2.763, 22.154], [0.226, 8.083, 19.59], [6.965, 9.773, 21.501], [8.407, 4.48, 21.018], [2.556, 6.236, 21.22], [8.27, 9.767, 23.224], [0.05, 6.268, 22.157], [0.049, 9.766, 22.166], [6.074, 8.023, 22.125], [0.762, 4.516, 23.93], [4.057, 4.556, 21.201], [4.03, 0.961, 21.208], [5.626, 9.68, 16.823], [8.153, 4.488, 18.876], [6.576, 5.392, 16.123], [1.329, 2.512, 17.196], [9.487, 8.021, 22.866], [8.698, 8.035, 19.003], [3.13, 4.522, 23.042], [4.988, 6.286, 20.681], [0.629, 1.032, 19.734], [2.503, 9.901, 21.159], [6.867, 1.848, 13.645], [9.68, 2.986, 18.673], [2.467, 2.433, 12.951], [5.03, 9.748, 20.59], [0.762, 1.021, 23.94], [9.119, 1.068, 19.226], [3.538, 4.072, 19.213], [9.753, 5.859, 18.509], [10.452, 4.635, 15.847], [1.801, 2.768, 23.091], [0.761, 8.015, 23.938], [7.391, 8.895, 17.501], [1.475, 9.695, 19.166], [2.014, 10.201, 17.319], [6.355, 7.216, 15.527], [2.583, 2.691, 21.253], [0.664, 7.87, 12.5], [7.157, 2.092, 15.804], [3.118, 7.035, 16.311], [3.976, 2.801, 16.807], [2.678, 6.178, 12.584], [9.86, 9.952, 18.188], [6.136, 4.546, 17.987], [10.027, 2.983, 16.826], [7.739, 7.79, 14.019], [5.57, 0.24, 13.704], [0.316, 10.225, 13.127], [9.412, 9.25, 14.455], [8.16, 2.568, 12.562], [9.143, 0.985, 12.277], [6.995, 10.173, 15.347], [8.583, 6.976, 12.259], [2.996, 3.375, 14.623], [9.116, 3.418, 13.877], [0.013, 6.255, 16.849], [3.489, 1.37, 19.168]]}, "structure_after_r2SCAN": {"cell_angstrom": [10.5, 10.5, 29.0], "elements": "O O Si O Si Si Si O O O O Si O O O O O O O Si O Si O Si O Si Si O O Si O Si O O O O O Si O O Si O Si Si O O Si O O O O Si Si O O O Si O Si O O O O O O O O Si O Si Si O O O O O Hf O O Hf Hf Hf O O Hf O O O O O Hf O O Hf Hf Hf Hf O O O O O Hf O Hf O O O Hf O O O O O O O Hf Hf Hf Hf Hf O Hf Hf O O O O O O Hf O O Hf O O O Hf O O Hf O O O O Lu Ga O O O O Ga Lu Lu Lu O Ga O O O O O Ga O", "tags": "10101110010010010110101010010010010000111011101000000100111001110110001011212111111121122221121212111121122121122222111111212111111121111221111111111111111111111111", "positions_angstrom": [[3.536, 1.267, 9.861], [4.858, 1.587, 7.529], [4.976, 6.832, 9.406], [4.294, 5.002, 6.607], [0.459, 4.032, 10.714], [3.384, 0.444, 11.226], [3.001, 5.262, 11.327], [9.667, 4.363, 6.012], [8.791, 8.791, 8.155], [0.16, 5.716, 13.532], [9.619, 6.216, 7.675], [8.195, 3.984, 6.632], [4.175, 5.966, 10.479], [8.882, 0.385, 5.06], [7.023, 5.058, 6.276], [10.437, 2.946, 9.586], [2.601, 3.229, 5.796], [1.861, 0.397, 11.742], [7.816, 2.847, 10.756], [2.325, 1.642, 5.897], [8.171, 5.852, 14.717], [7.65, 1.052, 5.906], [4.008, 5.649, 15.975], [9.894, 7.629, 8.411], [6.106, 8.866, 12.827], [5.708, 5.776, 6.864], [1.197, 8.036, 6.136], [1.663, 5.063, 10.403], [0.794, 8.129, 7.733], [0.125, 5.529, 6.581], [4.311, 9.622, 11.132], [8.999, 10.402, 8.161], [2.305, 1.253, 7.5], [5.572, 3.943, 15.148], [0.942, 1.291, 5.154], [7.701, 0.554, 7.458], [5.988, 5.991, 8.452], [3.509, 1.893, 8.406], [6.944, 10.29, 10.911], [5.942, 7.877, 10.204], [3.98, 4.074, 15.604], [0.524, 9.231, 5.283], [5.855, 9.092, 11.24], [1.36, 6.816, 13.418], [9.489, 4.798, 10.67], [8.339, 3.732, 8.229], [9.496, 4.969, 14.388], [3.242, 3.494, 8.416], [4.696, 9.592, 6.972], [5.389, 7.23, 6.202], [7.774, 2.646, 5.853], [4.857, 0.524, 6.271], [4.173, 8.086, 6.88], [0.79, 3.219, 12.074], [3.883, 7.493, 8.374], [3.593, 0.827, 5.288], [8.877, 3.546, 9.741], [1.839, 7.443, 14.81], [9.736, 7.767, 11.502], [1.544, 5.079, 7.241], [6.196, 0.616, 5.373], [9.432, 9.375, 11.454], [4.04, 1.31, 12.457], [10.123, 7.395, 9.989], [0.556, 6.672, 5.515], [9.115, 0.559, 9.606], [1.454, 1.154, 14.412], [10.387, 0.167, 5.64], [2.803, 8.039, 6.019], [2.924, 4.26, 7.011], [8.529, 0.155, 11.034], [10.269, 0.291, 7.251], [4.859, 2.994, 20.7], [8.361, 1.471, 21.123], [5.878, 4.761, 22.107], [9.366, 7.945, 16.676], [1.603, 6.507, 23.084], [7.98, 4.063, 16.739], [0.862, 4.738, 19.866], [1.218, 6.627, 19.474], [4.929, 2.981, 18.597], [8.761, 9.872, 16.352], [2.618, 8.274, 19.43], [8.279, 8.163, 21.128], [9.288, 1.258, 22.862], [7.008, 2.875, 19.418], [7.678, 10.1, 19.717], [5.876, 1.26, 22.114], [8.074, 3.008, 23.208], [2.933, 8.259, 23.045], [6.766, 6.513, 21.489], [3.454, 3.851, 11.909], [4.077, 8.508, 16.853], [1.604, 10.004, 23.087], [3.826, 8.264, 21.149], [6.767, 3.009, 21.489], [1.583, 3.045, 19.287], [8.072, 6.503, 23.204], [1.592, 6.63, 17.437], [8.908, 1.509, 16.526], [7.257, 6.63, 19.428], [4.241, 0.492, 15.432], [9.29, 4.759, 22.849], [5.818, 1.34, 17.505], [2.443, 1.368, 16.177], [2.929, 1.256, 23.035], [-0.148, 3.0, 22.145], [0.048, 8.276, 19.609], [6.767, 10.01, 21.492], [8.213, 4.709, 21.01], [2.37, 6.481, 21.218], [8.072, 10.004, 23.214], [-0.149, 6.506, 22.148], [-0.15, 10.004, 22.157], [5.876, 8.26, 22.116], [0.564, 4.754, 23.921], [3.855, 4.793, 21.197], [3.836, 1.202, 21.209], [5.481, 9.861, 16.847], [7.974, 4.705, 18.873], [6.432, 5.542, 16.083], [1.155, 2.684, 17.181], [9.289, 8.259, 22.857], [8.519, 8.238, 19.029], [2.931, 4.76, 23.033], [4.796, 6.525, 20.672], [0.454, 1.238, 19.732], [2.316, 10.123, 21.15], [6.774, 1.957, 13.652], [9.513, 3.201, 18.688], [2.396, 2.508, 12.94], [4.84, 9.985, 20.578], [0.563, 1.259, 23.931], [8.968, 1.27, 19.217], [3.355, 4.309, 19.201], [9.555, 6.078, 18.475], [10.312, 4.806, 15.846], [1.602, 3.006, 23.082], [0.562, 8.253, 23.929], [7.246, 9.084, 17.532], [1.294, 9.896, 19.16], [1.869, 10.407, 17.319], [6.27, 7.373, 15.518], [2.391, 2.927, 21.247], [0.604, 7.981, 12.483], [6.971, 2.244, 15.822], [2.982, 7.204, 16.293], [3.809, 2.997, 16.815], [2.602, 6.259, 12.56], [9.708, 10.117, 18.193], [5.964, 4.768, 17.956], [9.854, 3.174, 16.84], [7.701, 7.903, 14.034], [5.485, 0.324, 13.708], [0.243, 10.302, 13.135], [9.286, 9.443, 14.449], [8.084, 2.642, 12.575], [9.065, 1.061, 12.274], [6.863, 10.346, 15.38], [8.519, 7.108, 12.238], [2.865, 3.481, 14.608], [9.052, 3.526, 13.86], [-0.155, 6.437, 16.83], [3.312, 1.613, 19.17]]}, "run_times": ["melt and quench of 2 cells with the learned potential PET-MAD, 64 runs (164 atoms): 2,019 to 6,539 s each on 4 vCPUs (AMD EPYC, Intel Xeon).", "r²SCAN relaxation, 128 runs (164 atoms): 152 to 1,283 s each on 16 vCPUs (AMD EPYC, Intel Xeon).", "HSE06 single point, 3 runs (164 atoms): 629 to 732 s each on 16 vCPUs (AMD EPYC)."]}